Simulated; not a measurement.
{"formula": "Ba3NiIr2O9", "space_group": "P6_3/mmc", "property": "magnetic ground state among collinear orders", "method": {"name": "r²SCAN", "program": "dft", "known_error": "On oxides and halides that come out as metals without a U in our tests, it told rightly whether a magnet has a net moment or is an antiferromagnet in 25 of 44, and gave moments to 32 of 38 that have no magnetic order. Its competing phases and elements may have used any of our builds. Put on one zero, their energies agreed within 0.13 meV per atom in nine of ten, but about one magnetic run in fifty ended in another state."}, "notes": ["The moments are spins alone, and a site's is that within a sphere whose radius is about 0.4 of its atom's shortest bond. That holds only a third to three quarters of a 4d or 5d ion's spin.", "A label such as O1 counts that element's sites, in the structure's order.", "The values with spin–orbit coupling rest on a further run, with no atom moved and the spins started along c. All the others leave it out.", "Without a U, r²SCAN can turn an insulating oxide or halide with moments into a metal.", "The magnetic orders were compared without spin–orbit coupling, which is strong on Ir, and can change which is lowest.", "r²SCAN can give a metal moments that are too large, or that the real one lacks, and can choose the wrong order."], "caution": "Some of these results are doubtful; see the notes after them.", "structure": {"cell": {"a": 5.751, "c": 14.201}, "sites": [["Ba", "2b", 0, 0, 0.25], ["Ba", "4f", "1/3", "2/3", 0.0855], ["Ni", "2a", 0, 0, 0], ["Ir", "4f", "1/3", "2/3", 0.6563], ["O", "6h", 0.5133, 0.0266, 0.25], ["O", "12k", 0.1697, 0.3394, 0.582]], "relaxed_in": "r²SCAN", "starting_structure": "a calculated one from the Materials Project"}, "values": {"magnetic_order": "ferromagnetic", "kind_of_order_is_decided_in_this_method": true, "net_moment_μB_per_formula_unit": 6.0, "magnetisation_T": 0.34, "site_moments_μB": {"Ni": 1.73, "Ir": 0.82, "O1": 0.13, "O2": 0.23}, "spin_polarisation_at_fermi_level_percent": -100, "whole_band_gap_of_the_insulating_spin_eV": 2.78, "with_spin_orbit": {"sizes_of_spin_moments_μB": {"Ni": 1.72, "Ir": 0.76, "O": 0.18}, "net_spin_moment_μB_per_formula_unit": 5.68}, "without_it_on_the_same_k_points": {"sizes_of_spin_moments_μB": {"Ni": 1.73, "Ir": 0.82, "O": {"from": 0.13, "to": 0.23}}, "net_spin_moment_μB_per_formula_unit": 6.0}, "list_of_orders": [{"order": "parallel spins", "energy_meV_per_magnetic_atom": 0}, {"order": "spins opposed in none of the Ir–Ir pairs at 2.66 Å, 1/3 of the Ir–Ni pairs at 3.99 Å and 1/3 of the Ir–Ir pairs at 5.54 Å", "energy_meV_per_magnetic_atom": 16.4}, {"order": "spins opposed in none of the Ir–Ir pairs at 2.66 Å, 1/3 of the Ir–Ni pairs at 3.99 Å and 2/3 of the Ir–Ir pairs at 5.54 Å", "energy_meV_per_magnetic_atom": 21}, {"order": "Ir opposed to Ni (spins opposed in none of the Ir–Ir pairs at 2.66 Å, all of the Ir–Ni pairs at 3.99 Å and none of the Ir–Ir pairs at 5.54 Å)", "energy_meV_per_magnetic_atom": 47}]}, "ground_state": {"method": "r²SCAN", "program": "dft", "energy_above_hull_meV_per_atom": 16}, "notes_on_the_results": {"notes": ["By their coarse meshes of k-points, the list's energies can be several meV off.", "The polarisation is averaged over about 0.1 eV, and is negative since it favours the minority spin.", "The pairs that O bridges at over 140° are Ir–O–Ni at 3.99 Å (178°).", "This is the lowest state found from 15 collinear starts. The list's distances and energies, per Ni or Ir atom, are from rougher runs with fewer k-points, on the structure relaxed from parallel spins. With the two compared states relaxed and with the full k-points, the best other state of short period (spins opposed in none of the Ir–Ir pairs at 2.66 Å, 1/3 of Ir–Ni at 3.99 Å and 2/3 of Ir–Ir at 5.54 Å) lies 16.8 meV per Ni or Ir atom higher. An order that turns over less often, as with two layers up and two down, or unevenly, as with one spin in four, lies closer to parallel spins, at +14.2 meV per Ni or Ir atom with the full k-points, but isn't counted as the best other state. The list leaves out further states, from +30 up.", "The Ir ions lie on a symmetry axis and, by a rough count from the net moment, may have their d level partly filled. Uniform strains that split it led to no clearly lower state, but no run started from a Jahn–Teller distortion that alternates from ion to ion. So r²SCAN could have missed a gap that needs such a distortion, or an order of the orbitals or charges.", "It is a half-metal, with its gap in the majority spin.", "Spin–orbit coupling takes the ground state's density of states at the Fermi level from 0.48 to 0.29 per eV per atom."]}}